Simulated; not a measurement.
{"material": "amorphous SiO₂/largely crystalline HfO₂ with an oxide layer of 75% Lu and 25% Rb", "family": "dipole layers between amorphous silica and largely crystalline hafnia", "design": {"dopant": "Rb", "codopant": "Lu", "share": 75}, "added_cations_1e14_per_cm2": {"Lu": 5.44, "Rb": 1.81}, "method": "Learned potentials made this structure. NEP89 quenched the two films, and PET-MAD relaxed them, and then, with every mass set to 25 u, melted the middle of the stack at 5000 K, held it at 3200 K for 4.5 ps, cooled it to 1400 K in 9 ps and then to 100 K, and relaxed it. r²SCAN at 500 eV (PAW, Γ point, dipole correction) then relaxed it for up to 12 steps, towards 0.12 eV/Å. Atoms tagged 0 stayed where the potentials put them, and those tagged 2 moved as one body. The undoped stacks' and crystalline oxides' values were calculated beforehand in the DFT code, with the same PAW files. A threshold shift is the vacuum step of a blank, which is the same stack with a layer of HfO₂, less this stack's.", "check_against_measurements": "This method missed its check: for six elements, differences between mean shifts were 0.32 V off, where 0.25 was allowed and predicting no change gives 0.44. That supports a large change's direction, and not its size. The other quantities are unchecked. No measured shift was compared for Lu. No measured shift was compared for Rb.", "limits": "There is no silicon channel, gate metal or fixed charge, and the layer was put at the interface by hand. The potentials have no explicit long-range electrostatics. PET-MAD's energies favour large dipoles more than r²SCAN's do, so it probably exaggerates differences between layers. The slab's free faces can set its gap. The melt's height is fixed by an assumed volume for each oxide, which the added thickness mostly repeats.", "note": "This is one small glass. Its step scatters from glass to glass by 0.6 to 1.2 V, depending on the layer, so only the mean of many is a prediction. A state's shares are as the DFT code divides it among the atoms, and another division would give other shares.", "zero_of_the_shifts": "The blank only adds HfO₂ to HfO₂, which should shift nothing, yet its vacuum step lies 0.26 ± 0.05 V from that of the stack with no layer, for an unknown cause. So the zero of these shifts is unsure by about that much, and those from the blank were mostly more negative than the measured ones.", "threshold_shift_of_all_cells_V": {"mean": -0.663, "standard_error": 0.092, "cells": 127, "mean_from_the_stack_with_no_layer": -0.401}, "r2SCAN": {"vacuum_step_hafnia_less_silica_eV": -1.16, "slab_gap_eV": 3.743, "highest_filled_state_shares": {"O": 0.89, "Si": 0.0, "Hf": 0.03, "Lu": 0.07, "Rb": 0.0}, "lowest_empty_state_shares": {"O": 0.41, "Si": 0.0, "Hf": 0.58, "Lu": 0.0, "Rb": 0.01}, "threshold_shift_V": -0.536, "largest_force_left_eV_per_angstrom": 0.428, "dopants": {"Lu": {"effective_coordination_number": 5.41, "oxygen_bond_angstrom": 2.222, "share_of_its_oxygens_on_Si": 0.32, "share_of_its_oxygens_on_Hf": 0.72}, "Rb": {"effective_coordination_number": 6.89, "oxygen_bond_angstrom": 2.997, "share_of_its_oxygens_on_Si": 0.69, "share_of_its_oxygens_on_Hf": 0.38}}, "Si_O_Si_bridges": 43, "oxygens_on_one_Si": 10, "O_O_bonds": 0}, "structure_from_the_learned_potentials": {"cell_angstrom": [10.5, 10.5, 29.0], "elements": "O O O O O Si Si O O O O O O O Si O O Si O O O Si Si Si Si O O Si O O O Si O Si O O O O O O O Si O O O Si O Si O O Si Si O O Si O Si O O Si Si O O O Si O Si O O Si O Si O O O O Hf Hf O Hf Hf O O O O O O O O Hf O O Hf Hf O Hf O Hf Hf O O O Hf O Hf Hf O Hf O Hf O O O O Hf O Hf Hf O Hf O Hf O Hf O O O O O O O O O O O O O O O Hf Hf Hf O O O Lu O O Lu O O Lu O Lu O O Lu Lu O O Rb Rb", "tags": "000100001100000111100001011101001111100100100110101111101101001110011110211212212211111222212122211111211222112122121222111211122212112221212112111111111111111111", "positions_angstrom": [[8.595, 2.858, 5.123], [7.49, 2.323, 7.433], [4.572, 2.184, 7.718], [3.548, 2.573, 14.837], [8.938, 7.068, 8.374], [7.246, 3.088, 6.024], [4.482, 1.883, 6.128], [7.182, 4.684, 6.307], [3.837, 1.201, 12.527], [4.621, 8.287, 9.841], [0.291, 10.341, 7.788], [3.583, 8.041, 5.671], [9.866, 8.601, 6.081], [5.073, 6.066, 6.235], [10.054, 2.414, 5.725], [7.341, 3.42, 11.755], [10.026, 3.662, 13.348], [4.652, 3.176, 9.091], [4.323, 2.154, 10.284], [5.875, 2.416, 5.444], [7.478, 7.368, 6.273], [3.532, 6.531, 6.275], [8.811, 2.454, 8.355], [2.248, 6.424, 13.806], [6.568, 6.095, 6.81], [8.72, 3.669, 9.407], [3.115, 10.38, 10.314], [3.669, 1.042, 14.14], [2.935, 6.519, 7.796], [3.653, 4.472, 9.341], [10.207, 0.818, 5.387], [3.209, 9.513, 6.259], [2.28, 6.305, 12.161], [9.947, 8.801, 11.66], [0.677, 9.598, 12.415], [0.083, 9.418, 15.003], [9.038, 1.157, 9.276], [2.65, 5.409, 5.461], [6.499, 6.269, 8.431], [6.139, 3.755, 9.38], [4.184, 0.282, 5.883], [2.167, 3.931, 6.002], [1.26, 5.603, 9.835], [8.343, 9.506, 7.9], [10.048, 2.59, 7.335], [7.644, 6.856, 9.41], [2.227, 0.222, 14.272], [9.527, 10.202, 8.797], [7.737, 5.722, 10.576], [0.786, 3.398, 5.299], [0.015, 4.396, 14.699], [1.263, 9.443, 13.929], [9.877, 9.469, 10.177], [2.051, 8.034, 10.021], [1.417, 6.842, 10.908], [2.064, 4.099, 7.637], [3.224, 8.996, 9.455], [2.145, 8.047, 14.099], [1.741, 9.798, 5.663], [7.424, 4.097, 10.333], [8.673, 8.107, 7.105], [3.147, 9.31, 7.861], [10.453, 7.259, 11.403], [5.72, 8.061, 12.329], [5.805, 8.726, 10.885], [3.262, 2.797, 5.598], [2.335, 5.307, 8.708], [7.176, 8.234, 10.11], [5.66, 10.371, 10.984], [4.294, 0.751, 11.048], [8.647, 8.688, 12.546], [0.245, 10.005, 6.197], [3.939, 2.729, 23.81], [5.13, 2.576, 20.291], [9.76, 8.611, 17.722], [1.498, 2.729, 23.871], [0.85, 1.053, 19.429], [2.647, 4.478, 23.445], [9.147, 7.978, 21.856], [2.731, 8.295, 20.19], [0.059, 6.227, 22.346], [9.188, 9.733, 23.807], [3.937, 8.007, 18.697], [7.914, 3.936, 17.818], [5.425, 4.828, 16.797], [5.121, 9.848, 20.254], [7.006, 9.607, 16.883], [9.187, 2.732, 23.809], [6.746, 2.73, 23.864], [2.646, 0.978, 23.444], [6.427, 0.98, 22.046], [10.401, 6.153, 20.263], [7.893, 4.48, 23.438], [6.098, 3.403, 18.709], [1.498, 9.726, 23.869], [0.06, 2.73, 22.34], [9.15, 0.986, 21.853], [8.888, 9.405, 16.118], [4.183, 1.04, 19.365], [5.442, 5.191, 19.539], [4.6, 2.424, 17.64], [9.392, 1.165, 18.789], [2.646, 7.977, 23.446], [8.289, 6.353, 18.833], [1.662, 4.427, 19.591], [5.309, 6.23, 22.336], [6.423, 4.48, 22.047], [7.894, 7.979, 23.438], [2.491, 10.244, 19.57], [4.333, 6.035, 18.24], [3.899, 0.98, 21.859], [0.193, 2.881, 20.323], [6.747, 6.231, 23.862], [3.94, 9.732, 23.816], [9.269, 8.041, 19.546], [3.898, 7.984, 21.86], [5.903, 9.023, 18.416], [7.896, 0.98, 23.436], [1.175, 0.979, 22.055], [0.062, 9.728, 22.34], [5.929, 7.191, 17.544], [9.032, 4.579, 19.58], [2.483, 2.445, 19.352], [5.309, 2.73, 22.338], [4.597, 10.368, 17.71], [6.577, 5.329, 14.139], [6.577, 1.272, 18.569], [1.173, 4.481, 22.059], [1.5, 6.228, 23.877], [3.942, 6.23, 23.813], [0.782, 3.375, 15.707], [6.748, 9.731, 23.864], [0.098, 4.282, 18.335], [0.142, 9.555, 20.236], [9.144, 4.486, 21.854], [3.896, 4.484, 21.856], [9.188, 6.229, 23.818], [0.888, 5.747, 14.406], [1.175, 7.974, 22.058], [7.887, 0.986, 19.985], [5.308, 9.731, 22.341], [5.01, 4.289, 14.939], [2.541, 6.313, 19.867], [6.425, 7.981, 22.048], [3.532, 5.666, 14.438], [6.096, 0.988, 16.321], [8.045, 7.68, 15.35], [7.736, 3.026, 20.134], [7.887, 3.589, 13.743], [1.047, 1.334, 17.466], [2.787, 4.699, 17.87], [7.311, 7.324, 13.395], [7.7, 9.326, 19.646], [9.624, 2.503, 16.941], [8.537, 0.975, 15.924], [6.327, 2.772, 14.937], [2.527, 2.799, 16.865], [7.569, 5.963, 16.728], [4.817, 0.218, 14.842], [9.058, 4.647, 15.466], [0.977, 2.447, 11.323], [2.31, 9.249, 16.768]]}, "structure_after_r2SCAN": {"cell_angstrom": [10.5, 10.5, 29.0], "elements": "O O O O O Si Si O O O O O O O Si O O Si O O O Si Si Si Si O O Si O O O Si O Si O O O O O O O Si O O O Si O Si O O Si Si O O Si O Si O O Si Si O O O Si O Si O O Si O Si O O O O Hf Hf O Hf Hf O O O O O O O O Hf O O Hf Hf O Hf O Hf Hf O O O Hf O Hf Hf O Hf O Hf O O O O Hf O Hf Hf O Hf O Hf O Hf O O O O O O O O O O O O O O O Hf Hf Hf O O O Lu O O Lu O O Lu O Lu O O Lu Lu O O Rb Rb", "tags": "000100001100000111100001011101001111100100100110101111101101001110011110211212212211111222212122211111211222112122121222111211122212112221212112111111111111111111", "positions_angstrom": [[8.595, 2.858, 5.123], [7.49, 2.323, 7.433], [4.572, 2.184, 7.718], [3.541, 2.552, 14.761], [8.938, 7.068, 8.374], [7.246, 3.088, 6.024], [4.482, 1.883, 6.128], [7.182, 4.684, 6.307], [3.782, 1.202, 12.465], [4.597, 8.273, 9.847], [0.291, 10.341, 7.788], [3.583, 8.041, 5.671], [9.866, 8.601, 6.081], [5.073, 6.066, 6.235], [10.054, 2.414, 5.725], [7.325, 3.348, 11.673], [10.02, 3.635, 13.177], [4.66, 3.188, 9.077], [4.398, 2.157, 10.271], [5.875, 2.416, 5.444], [7.478, 7.368, 6.273], [3.532, 6.531, 6.275], [8.811, 2.454, 8.355], [2.248, 6.425, 13.73], [6.568, 6.095, 6.81], [8.718, 3.696, 9.37], [3.117, 10.404, 10.267], [3.635, 1.03, 14.074], [2.935, 6.519, 7.796], [3.653, 4.473, 9.339], [10.207, 0.818, 5.387], [3.209, 9.513, 6.259], [2.314, 6.333, 12.089], [9.947, 8.793, 11.635], [0.698, 9.599, 12.338], [0.036, 9.404, 14.881], [9.038, 1.158, 9.28], [2.65, 5.409, 5.461], [6.499, 6.269, 8.431], [6.141, 3.797, 9.328], [4.184, 0.282, 5.883], [2.167, 3.931, 6.002], [1.238, 5.623, 9.799], [8.343, 9.506, 7.9], [10.048, 2.59, 7.335], [7.642, 6.857, 9.406], [2.184, 0.233, 14.218], [9.527, 10.202, 8.797], [7.727, 5.726, 10.584], [0.786, 3.398, 5.299], [0.028, 4.352, 14.529], [1.257, 9.436, 13.858], [9.879, 9.458, 10.158], [2.007, 8.067, 9.989], [1.403, 6.852, 10.868], [2.064, 4.099, 7.637], [3.213, 8.998, 9.447], [2.133, 8.044, 14.043], [1.741, 9.798, 5.663], [7.42, 4.101, 10.292], [8.673, 8.107, 7.105], [3.147, 9.31, 7.861], [10.438, 7.246, 11.392], [5.728, 8.01, 12.298], [5.792, 8.71, 10.875], [3.262, 2.797, 5.598], [2.335, 5.307, 8.708], [7.168, 8.236, 10.094], [5.652, 10.349, 10.991], [4.302, 0.751, 11.014], [8.642, 8.714, 12.512], [0.245, 10.005, 6.197], [3.955, 2.622, 23.668], [5.124, 2.5, 20.166], [9.62, 8.609, 17.558], [1.513, 2.621, 23.729], [0.81, 1.028, 19.262], [2.663, 4.37, 23.303], [9.163, 7.87, 21.714], [3.014, 8.336, 19.948], [0.074, 6.12, 22.204], [9.204, 9.625, 23.665], [3.924, 7.981, 18.281], [7.943, 3.837, 17.698], [5.478, 4.818, 16.662], [4.9, 9.585, 20.082], [6.92, 9.582, 16.633], [9.203, 2.624, 23.667], [6.762, 2.622, 23.722], [2.662, 0.87, 23.302], [6.443, 0.873, 21.904], [10.61, 5.885, 20.106], [7.909, 4.372, 23.296], [6.116, 3.346, 18.625], [1.513, 9.618, 23.728], [0.076, 2.622, 22.199], [9.165, 0.878, 21.711], [8.813, 9.373, 15.921], [4.128, 1.027, 19.214], [5.479, 5.125, 19.41], [4.616, 2.432, 17.525], [9.358, 1.148, 18.578], [2.662, 7.869, 23.305], [8.415, 6.246, 18.767], [1.671, 4.51, 19.452], [5.324, 6.122, 22.194], [6.438, 4.373, 21.905], [7.909, 7.871, 23.297], [2.413, 10.194, 19.43], [4.37, 5.984, 18.097], [3.915, 0.873, 21.717], [0.15, 2.827, 20.176], [6.762, 6.123, 23.72], [3.956, 9.625, 23.674], [9.197, 8.049, 19.395], [3.914, 7.876, 21.718], [5.86, 9.009, 18.186], [7.912, 0.873, 23.294], [1.191, 0.871, 21.913], [0.078, 9.62, 22.198], [6.071, 7.133, 17.522], [9.114, 4.415, 19.454], [2.469, 2.396, 19.2], [5.325, 2.622, 22.196], [4.505, 10.384, 17.555], [6.581, 5.231, 13.975], [6.504, 1.12, 18.515], [1.189, 4.373, 21.917], [1.515, 6.12, 23.735], [3.958, 6.122, 23.671], [0.812, 3.324, 15.505], [6.763, 9.623, 23.722], [0.149, 4.155, 18.14], [-0.02, 9.578, 20.087], [9.16, 4.378, 21.712], [3.911, 4.376, 21.715], [9.204, 6.121, 23.676], [0.869, 5.731, 14.267], [1.191, 7.866, 21.916], [7.931, 0.907, 19.837], [5.324, 9.623, 22.199], [5.012, 4.286, 14.822], [2.772, 6.298, 19.703], [6.44, 7.873, 21.906], [3.521, 5.668, 14.376], [6.043, 0.999, 16.188], [8.065, 7.576, 15.219], [7.731, 2.92, 20.019], [7.886, 3.466, 13.657], [1.04, 1.294, 17.308], [2.795, 4.699, 17.715], [7.36, 7.198, 13.249], [7.6, 9.245, 19.499], [9.631, 2.471, 16.747], [8.487, 0.975, 15.72], [6.281, 2.734, 14.831], [2.501, 2.786, 16.76], [7.634, 5.899, 16.664], [4.789, 0.182, 14.725], [9.081, 4.57, 15.33], [0.897, 2.039, 11.422], [2.14, 9.186, 16.694]]}, "run_times": ["melt and quench of 2 cells with the learned potential PET-MAD, 64 runs (162 atoms): 2,003 to 5,338 s each on 4 vCPUs (AMD EPYC, Intel Xeon).", "r²SCAN relaxation, 128 runs (162 atoms): 145 to 901 s each on 16 vCPUs (AMD EPYC, Intel Xeon).", "HSE06 single point, 4 runs (162 atoms): 586 to 920 s each on 16 vCPUs (AMD EPYC, Intel Xeon)."]}